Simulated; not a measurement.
{"formula": "Ta4NbV", "space_group": "C2/m", "property": "plasma frequency and Fermi velocity", "method": {"name": "r²SCAN", "program": "The DFT code and BoltzTraP2 26.3.1", "known_error": "In our tests on 28 metals, its plasma frequencies missed the measured ones by 13% in the median and were mostly too high, most of all in the magnets Fe and FeSn, at 1.7 and 2.6 times the measured."}, "notes": ["The sums over the Fermi surface are at 300 K, without spin–orbit coupling, averaged over magnetic domains. The plasma frequency is Drude's, unscreened. All electrons are taken to have one mean free path λ, which isn't calculated. Correlations that make electrons heavier are left out.", "These are the figures of the magnetic order that is given, and can change much with that order.", "The remaining notes are on the crystal's structure and ground state.", "r²SCAN can give a metal moments that are too large, or that the real one lacks, and can choose the wrong order."], "caution": "Some of these results are doubtful; see the notes after them.", "structure": {"cell": {"a": 10.357, "b": 3.271, "c": 6.505, "beta": 108.36}, "sites": [["Ta", "4i", 0.3378, 0, 0.172], ["Ta", "4i", 0.3363, 0, 0.6654], ["Nb", "2a", 0, 0, 0], ["V", "2c", 0, 0, 0.5]], "relaxed_in": "r²SCAN", "starting_structure": "a calculated one from the Alexandria database"}, "values": {"plasma_frequency_eV": 3.7, "rms_fermi_velocity_1e5_m_per_s": 2.88, "resistivity_times_mean_free_path_1e-16_ohm_m2": 11.5, "lowest_plasma_frequency_eV": 3.6, "highest_plasma_frequency_eV": 3.77, "resistivity_times_mean_free_path_along_best_axis_1e-16_ohm_m2": 10.9, "resistivity_times_mean_free_path_along_worst_axis_1e-16_ohm_m2": 12.3}, "ground_state": {"method": "r²SCAN", "program": "dft", "energy_above_hull_meV_per_atom": 49, "magnetic_order": "antiferromagnetic"}, "notes_on_the_results": {"notes": ["The plasma frequency is 3.77 eV along b, 3.74 at 19° from a and 3.60 at 19° from the normal to the ab plane, with a root mean square of 3.70. On their own k-mesh, these sums have 1.11 states per eV and atom at the Fermi level.", "The resistivity times λ is 10.9 × 10⁻¹⁶ Ω m² along b, 11.3 at 3° from [10−1] and 12.3 at 24° from [101], with a harmonic mean of 11.5.", "These figures aren't quite converged: between the two densest k-meshes that were used, the lowest, the middle and the highest plasma frequency differ by 0.18, 0.12 and 0.14 eV, and their root mean square by 4%.", "A check of the slopes at some points suggests that the interpolation makes the plasma frequency about 4% too low.", "The remaining notes are on the crystal's structure and ground state.", "A non-collinear magnetic order, of which none was calculated, is likely to be lower."]}, "run_times": {"this_property": ["r²SCAN single point with band energies, 71 runs (24 atoms, 256 k-points, spin-polarised): from 2.2 min (bands at 323 k-points) to 5.0 min (bands at 306 k-points) on 16 vCPUs (AMD EPYC), summing to 4.5 h.", "BoltzTraP2, band interpolation and Boltzmann transport, 4 runs (24 atoms, 42 bands): from 6 s (101 irreducible k-points) to 31 s (1,946 irreducible k-points) on 4 vCPUs (Intel Xeon), summing to 56 s.", "BoltzTraP2, band interpolation and Boltzmann transport, 2 runs (24 atoms, 42 bands): 75 s (5,509 irreducible k-points) and 7.2 min (11,618 irreducible k-points) on 32 vCPUs.", "Together these used 76 vCPU-hours."]}}